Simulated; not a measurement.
{"formula": "Cd4TeSe3", "space_group": "P-43m", "property": "point defect", "of": {"defect": "Te on Cd's site"}, "method": {"name": "r²SCAN+rVV10 supercell at one k-point, searched from several starting structures in PBEsol, corrected for its size, and set against HSE06's band edges, with the energies of the states that are stable or nearly so from a larger supercell of 96 atoms", "program": "VASP 6.6.1, with our DFT code for the band edges and the permittivity, and pydefect 0.10.1 for the correction", "known_error": "This sort of defect wasn't checked systematically, but donors' levels deeper than 0.1 eV were 0.4 eV from measured ones on average, and anion vacancies' 0.6 eV; formation energies were 0.5 eV off for Schottky and Frenkel pairs, nearly all in halides, and a like calculation of neutral oxygen vacancies was 0.8 eV off; those tests had no larger supercell."}, "notes": ["Charges from +4 to −2 were calculated, in a supercell of 48 atoms whose images lie 10.7 Å apart. There, at one mean-value k-point, away from Γ, VASP relaxed 28 defect structures with PBEsol, and then, with r²SCAN+rVV10, the best at each charge that the defect held. A relaxation stops, often at its first step in the second functional, once it is predicted to gain under 4 meV more in the first or 8 meV in the second, and that gain is counted. One that runs out of steps may have up to 50 meV left. The size correction (after Kumagai and Oba) uses a static permittivity of 10.2.", "The remaining notes are on the crystal's structure and ground state.", "Without spin–orbit coupling, a narrow gap in r²SCAN+rVV10 of a compound of Sb, Te, Hg or Tl can be too wide as well as too narrow.", "With spin–orbit coupling a gap in r²SCAN+rVV10 is usually too narrow, so it needn't be nearer the real one than the gap without."], "caution": "Some of these results are doubtful; see the notes after them.", "structure": {"cell": {"a": 6.206}, "sites": [["Cd", "4e", 0.2589, 0.2589, 0.2589], ["Te", "1a", 0, 0, 0], ["Se", "3c", 0, 0.5, 0.5]], "relaxed_in": "r²SCAN+rVV10", "starting_structure": "an ordered model of a disordered alloy, made by putting other elements into a structure from the Materials Project or the Crystallography Open Database and relaxing it with the learned potential PET-OMat"}, "values": {"host_band_gap_eV": 1.4, "stable_charges": [2, 1, 0], "transition_levels": [{"charges": "+2/+1", "above_valence_band_eV": 0.34, "below_conduction_band_eV": 1.06}, {"charges": "+1/0", "above_valence_band_eV": 0.61, "below_conduction_band_eV": 0.79}], "formation_energy_with_fermi_level_at_valence_band_top_eV": {"+2": 0.7, "+1": 1.04, "0": 1.65, "-1": 3.12, "-2": 4.71}, "formation_energy_with_fermi_level_in_mid_gap_eV": 1.65, "growth_for_these_energies": {"favours_the_defect": "most", "chemical_potentials_from_elements_at_0_K_eV": {"Te": 0.0, "Cd": -1.03}, "in_equilibrium_with": ["the phases into which the crystal would decompose, in its place", "elemental Te", "solid CdSe from the Materials Project"]}, "opposite_growth": {"chemical_potentials_from_elements_at_0_K_eV": {"Te": -1.03, "Cd": 0.0}, "in_equilibrium_with": ["the phases into which the crystal would decompose, in its place", "elemental Cd", "solid CdSe from the Materials Project"], "adds_to_formation_energy_eV": 2.07}, "unpaired_electrons": {"+2": 0, "+1": 1, "0": 0}, "capture_of_a_carrier": {"charge_before": 1, "captures": "electron", "zero_phonon_line_eV": 0.79, "relaxation_energy_eV": 0.47, "mean_phonon_energy_meV": 16, "huang_rhys_factor": 30.4, "classical_barrier_to_nonradiative_capture_eV": 0.05, "emission_peak_if_radiative_eV": null, "emission_width_at_300_K_eV": null}}, "ground_state": {"method": "r²SCAN+rVV10", "program": "our DFT code", "energy_above_hull_meV_per_atom": 11, "magnetic_order": "none"}, "notes_on_the_results": {"notes": ["Aligned by the mean electrostatic potential, HSE06's valence-band top lies 0.25 eV below r²SCAN+rVV10's, and its conduction-band bottom 0.23 eV above r²SCAN+rVV10's, whose gap is 0.92 eV with the supercell's settings. These values leave out spin–orbit coupling, which narrows the ground state's gap by 0.16 eV. Unless it is said below, a deep level stays put while those edges move, so its depth changes by that edge's shift.", "With r²SCAN+rVV10, VASP also relaxed the states that are stable or nearly so in a larger supercell, of 96 atoms whose images lie 15.2 Å apart, and corrected them likewise. That changed their energies by −0.04 eV at +2, −0.02 eV at +1, −0.03 eV at 0, 0.00 eV at −1 and +0.08 eV at −2. The results include those changes, while the structures, the relaxation that follows a capture and any other state's energy are the first cell's. Counting from the valence-band top, the first cell alone gave (+2/+1) at 0.32 eV; (+1/0) at 0.61 eV.", "No negative state was found to be stable in the gap (though the crossing (0/−1) lies only 0.07 eV inside the conduction band).", "At a charge of +2, it has 3 Se at 2.77 Å and 1 Te at 2.83 Å, where Cd had 3 Se at 2.66 Å and 1 Te at 2.78 Å. At a charge of +1, with one unpaired electron and 79% of the atoms' spin on one Te and one Se, it has 3 Se at 2.75 to 3.21 Å and 1 Te at 2.84 Å, where Cd had 3 Se at 2.66 Å and 1 Te at 2.78 Å, and lies 0.6 Å off the site. At a charge of 0, it has 2 Se at 2.77 Å and 1 Te at 2.84 Å, where Cd had 3 Se at 2.66 Å and 1 Te at 2.78 Å, and lies 1.0 Å off the site.", "At a charge of −2 it or the atoms near it can rearrange, but the best such structure that was found misses being stable by 0.26 eV where it comes nearest: it has 1 Se at 2.60 Å and 1 Cd at 2.77 Å, where Cd had 3 Se at 2.66 Å and 1 Te at 2.78 Å, and lies 1.7 Å off the site, and one Se atom has moved 1.4 Å away from the defect's site.", "These energies put the crystal 11 meV per atom above its competing phases of other formulas, which is within the functional's error, so it is taken as level with them, which narrows the chemical potentials' range or fixes them.", "At a charge of +1 the defect can capture an electron from the conduction-band bottom, which frees 0.79 eV. The atoms then move, by 5.0 amu^½ Å in mass-weighted distance, and give 0.47 eV to phonons, so the emission peaks at 0.32 eV. Of that relaxation, 0.09 eV is the correction for the cell's size, mostly for the ions' polarisation beyond it. The motion and its forces are only those within the cell. By the forces that set off that motion, the phonons' mean energy is 16 meV, and so the Huang–Rhys factor is 30. That makes the band 0.20 eV wide at half its height in the cold, and 0.37 eV at 300 K. The two states' parabolas cross 0.05 eV up, which is the classical barrier to capture without light. Any error in HSE06's gap passes into these energies. Stiff modes rule the phonons' mean energy, so the Huang–Rhys factor is a lower bound. By these energies so much of what the capture frees goes to phonons that it would hardly give light, so its peak and width are only for information. In our tests in GaN, this method's emission peaks were 0.15 to 0.9 eV too low.", "Places off the site weren't searched at a charge of +4, and so small an ion may lie lower at one. Only the nearest neighbours are listed, so longer bonds may be left out.", "Another form of this crystal is 3 meV per atom lower, so this one may be unstable to a distortion that this supercell can't hold."]}, "run_times": {"this_property": ["Our DFT code, r²SCAN single point, 2 runs (8 atoms): 8 s (54 k-points) and 12 s (256 k-points) on 4 vCPUs (AMD EPYC).", "Our DFT code, r²SCAN single point with band energies, 3 runs (8 atoms, 5×5×5 k-mesh): from 9 s (bands at 2 k-points) to 17 s (bands at 36 k-points) on 4 vCPUs (AMD EPYC), summing to 36 s.", "Our DFT code, HSE06 single point with band energies (8 atoms, 54 k-points, bands at 1 k-point): 26 s on 16 vCPUs (AMD EPYC).", "Our DFT code, r²SCAN DFPT Γ-point phonons, permittivity and Born charges with their ground state (8 atoms, 5×5×5 k-mesh, 7×7×7 k-mesh for the density and further k-points of its own for the field's response): 76 s on 16 vCPUs (AMD EPYC).", "pydefect, finite-size charge corrections, 30 runs: 2 to 4 s each on 4 vCPUs, summing to 76 s.", "Its runs, timed or not, include those on the perfect crystal, and any on an element, but not those behind its hull of competing phases."]}}